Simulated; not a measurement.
{"formula": "BaNiO3", "space_group": "P6_3/mmc", "property": "point defect", "of": {"defect": "Y on Ba's site"}, "method": {"name": "r²SCAN supercell at one k-point, searched from several starting structures in PBEsol, relaxed in VASP, given its energies by single points in our DFT code, corrected for its size, and set against HSE06's band edges", "program": "VASP 6.6.1 for the supercells' structures, with our DFT code for their energies, our DFT code for the band edges and the permittivity, and pydefect 0.10.1 for the correction", "known_error": "Twenty donors' levels were 0.15 eV from measured ones on average, but the seven deeper than 0.1 eV were 0.4 off and the worst 1.4; formation energies were 0.5 eV off for Schottky and Frenkel pairs, nearly all in halides, and a like calculation of neutral oxygen vacancies was 0.8 eV off. All those tests but the oxygen vacancies' had VASP's energies for the supercells, and not our DFT code's. The cells weren't relaxed again in our DFT code, which would usually change the energies only slightly. A capture's relaxation and emission peak are more sensitive to that."}, "notes": ["Charges from +1 to −1 were calculated, in a supercell of 60 atoms whose images lie 9.6 Å apart. There, at one mean-value k-point, away from Γ, VASP relaxed eight defect structures with PBEsol, and then, with r²SCAN, the best at each charge that the defect held. A relaxation stops, often at its first step in the second functional, once it is predicted to gain under 4 meV more in the first or 8 meV in the second, and that gain is counted. One that runs out of steps may have up to 50 meV left. The size correction (after Kumagai and Oba) uses a static permittivity of 12 to 103 by axis.", "The remaining notes are on the crystal's structure and ground state.", "The gap in r²SCAN is typically 20 to 30% too narrow, by our tests."], "caution": "Some of these results are doubtful; see the notes after them.", "values": {"host_band_gap_eV": 3.25, "stable_charges": [1, 0], "further_charges_may_be_stable": true, "transition_levels": [{"charges": "+1/0", "above_valence_band_eV": 2.31, "below_conduction_band_eV": 0.94}], "formation_energy_with_fermi_level_at_valence_band_top_eV": {"+1": -0.18, "0": 2.13}, "formation_energy_with_fermi_level_in_mid_gap_eV": 1.45, "growth_for_these_energies": {"favours_the_defect": "most", "chemical_potentials_from_elements_at_0_K_eV": {"Y": -7.88, "Ba": -5.05}, "in_equilibrium_with": ["solid YNiO₃ from the Materials Project"]}, "unpaired_electrons": {"+1": 0, "0": 1}, "capture_of_a_carrier": {"charge_before": 0, "captures": "hole", "zero_phonon_line_eV": 2.31, "relaxation_energy_eV": null, "mean_phonon_energy_meV": null, "huang_rhys_factor": null, "classical_barrier_to_nonradiative_capture_eV": null, "emission_peak_if_radiative_eV": null, "emission_width_at_300_K_eV": null}}, "structure": {"cell": {"a": 5.65, "c": 4.779}, "sites": [["Ba", "2c", "1/3", "2/3", 0.25], ["Ni", "2a", 0, 0, 0], ["O", "6h", 0.8533, 0.7066, 0.25]], "relaxed_in": "r²SCAN", "starting_structure": "a measured one from the Crystallography Open Database"}, "ground_state": {"method": "r²SCAN", "program": "our DFT code", "energy_above_hull_meV_per_atom": 0, "magnetic_order": "none"}, "notes_on_the_results": {"notes": ["Aligned by the mean electrostatic potential, HSE06's valence-band top lies 1.19 eV below r²SCAN's, and its conduction-band bottom 0.45 eV above r²SCAN's, whose gap is 1.61 eV with the supercell's settings. Unless it is said below, a deep level stays put while those edges move, so its depth changes by that edge's shift.", "The formation energies and levels are from single points in our DFT code with r²SCAN, at the same k-point, on the structures that VASP relaxed: the perfect cell's and the defect's at charges of +1 and 0. The elements' energies are our DFT code's too, as the chemical potentials are. The structures, the spins, the orbitals that decide which states count and the relaxation that follows a capture are VASP's. So are r²SCAN's own gap and band edges above.", "At a charge of +1, it has 9 O at 2.33 to 2.76 Å, where Ba had 12 O at 2.83 to 3.01 Å (of which 3 O are now 3.63 Å away), and lies 0.7 Å off the site. At a charge of 0, with one unpaired electron and 71% of the atoms' spin on one Ni, it has 9 O at 2.20 to 2.90 Å, where Ba had 12 O at 2.83 to 3.01 Å (of which 3 O are now 3.46 to 3.65 Å away), and lies 0.7 Å off the site.", "At a charge of 0 the defect can capture a hole from the valence-band top, which frees 2.31 eV. The energy that the atoms then give to phonons is uncertain, since before they move the captured carrier may lie partly in a band, so it isn't given, and nor is what follows from it. Any error in HSE06's gap passes into these energies.", "At a charge of −1 the extra electrons spread widely from each of the search's usual starting structures that settled in PBEsol, whose conduction band lies too low. So four distorted starting structures were relaxed again at a k-point where that band lies 0.09 eV higher. None gave a settled structure with those electrons localised in the gap. A DX centre isn't ruled out.", "O₂ is taken as no richer than at 1000 K and 1 bar, and all else is at 0 K. With the Fermi level less than 0.18 eV above the valence-band top its energy is below zero, so it would form until it had pushed the Fermi level back.", "Places off the site weren't searched at a charge of +1, and so small an ion may lie lower at one. Only the nearest neighbours are listed, so longer bonds may be left out. The host's Ni may turn high-spin beside a defect, which wasn't sought, so lower states may have been missed. Where Y has a partly filled d shell, its levels are less sure, since r²SCAN misplaces such a shell. In such a compound of Ni, HSE06's gap may be too wide as well as too narrow, and the levels' depths err with it. The edges' error also passes into the formation energies of charged states, and of those with a shallow or localised carrier."]}, "run_times": {"this_property": ["Our DFT code, r²SCAN single point, 4 runs: from 6 s (10 atoms, 80 k-points) to 43 s (60 atoms, 1 k-point, spin-polarised) on 4 vCPUs, summing to 92 s.", "Our DFT code, HSE06 single point with band energies (10 atoms, 80 k-points, bands at 2 k-points): 32 s on 16 vCPUs (AMD EPYC).", "Our DFT code, r²SCAN single point with band energies (10 atoms, 150 k-points, bands at 4 k-points): 6 s on 4 vCPUs (AMD EPYC).", "Our DFT code, r²SCAN DFPT Γ-point phonons, permittivity and Born charges with their ground state (10 atoms, 150 k-points, further k-points of its own for the field's response): 18 s on 16 vCPUs (AMD EPYC).", "Our DFT code, r²SCAN DFPT Γ-point phonons with their ground state (10 atoms, 576 k-points): 37 s on 16 vCPUs (AMD EPYC).", "pydefect, finite-size charge corrections, 9 runs: 2 to 3 s each on 4 vCPUs (AMD EPYC), summing to 24 s.", "Its runs, timed or not, include those on the perfect crystal, and any on an element, but not those behind its hull of competing phases."]}}